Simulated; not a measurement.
{"formula": "Ni3Rh2", "space_group": "R-3m", "property": "magnetic ground state among collinear orders", "method": {"name": "r²SCAN", "program": "dft", "known_error": "On metals of V to Ni other than oxides and halides in our tests, it told rightly whether a magnet has a net moment or is an antiferromagnet in 82 of 96, made strong magnets' net moments 14% too large on average, and gave moments to 13 of 22 that have no magnetic order. Its competing phases and elements may have used any of our builds. Put on one zero, their energies agreed within 0.13 meV per atom in nine of ten, but about one magnetic run in fifty ended in another state."}, "notes": ["The moments are spins alone, and a site's is that within a sphere whose radius is about 0.4 of its atom's shortest bond.", "A label such as Ni1 counts that element's sites, in the structure's order.", "Moments that are too large can reverse the polarisation's sign, as they do in iron.", "In our tests r²SCAN made most magnetic metals' net moments too large, a few by over half. A weak moment can be several times too large, and even a large one may not be real."], "caution": "Some of these results are doubtful; see the notes after them.", "values": {"magnetic_order": "ferromagnetic", "kind_of_order_is_decided_in_this_method": true, "net_moment_μB_per_formula_unit": 3.87, "magnetisation_T": 0.74, "site_moments_μB": {"Ni1": 1.01, "Ni2": 0.96, "Rh": 0.61}, "spin_polarisation_at_fermi_level_percent": -60, "list_of_orders": [{"order": "parallel spins", "energy_meV_per_magnetic_atom": 0}, {"order": "spins opposed in all of the Ni2–Ni2 pairs at 2.46 Å and none of the Ni1–Ni2 pairs at 4.46 Å", "energy_meV_per_magnetic_atom": 32}, {"order": "spins opposed in none of the Ni2–Ni2 pairs at 2.46 Å and all of the Ni1–Ni2 pairs at 4.46 Å (0.1 μB on Rh)", "energy_meV_per_magnetic_atom": 34}]}, "structure": {"cell": {"a": 2.603, "c": 31.073}, "sites": [["Ni", "3a", 0, 0, 0], ["Ni", "6c", 0, 0, 0.198], ["Rh", "6c", 0, 0, 0.401]], "relaxed_in": "r²SCAN", "starting_structure": "a calculated one from the Alexandria database"}, "ground_state": {"method": "r²SCAN", "program": "dft", "energy_above_hull_meV_per_atom": 43}, "notes_on_the_results": {"notes": ["By their coarse meshes of k-points, the list's energies can be several meV off.", "The polarisation is averaged over about 0.1 eV, and is negative since it favours the minority spin.", "Another structure of this formula, one from Alexandria in space group Immm, lies 25 meV per atom below the crystal.", "This is the lowest state found from 21 collinear starts. The list's distances and energies, per Ni or Rh atom, are from rougher runs with fewer k-points, on the structure relaxed from parallel spins. With the two compared states relaxed and with the full k-points, the best other state lies 29 meV per Ni or Rh atom higher. The list leaves out further states, from +45 up."]}}